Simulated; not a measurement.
{"formula": "C22H10Br2F4", "space_group": "P-1", "property": "orbital make-up of the electronic states", "method": {"name": "r²SCAN+rVV10, with Löwdin's projections of the states", "program": "our DFT code", "known_error": "In our tests on 61 crystals, our DFT code and VASP agreed within 0.05 eV on a centre and 1 point on a share nine times in ten, but another choice of orbitals often changes a share by 10 to 60% of itself, and typically moves a centre by 0.1 eV, or by 0.3 for an early metal's d and 0.7 for a metal's p."}, "notes": ["Our DFT code projects the states on free atoms' orbitals, made orthogonal by Löwdin's method, and our own script averages over energy, so counts and shares are approximate.", "A shell's centre is the mean energy of the middle 80% of its filled states, over all its element's atoms, and its marks are the means around their 10% and 90% points. Its count includes its share of the bonds, so a formally empty shell has one too.", "Energies are from the valence-band top, and states are counted down to −12 eV. A shell may have gaps between its marks, so its centre is a mean and needn't be a level. Weight in a distant band can pull a mark far out, and the centre too.", "The shares of the highest filled and the lowest empty state are means over any states that are degenerate with them. Those within 0.3 eV can differ, since a flatter band nearby can outweigh that state.", "The rest of the states lies in shells that aren't named, such as most elements' outer s, or in no orbital, as between the atoms.", "These states are calculated without spin–orbit coupling, which would split Br 4p.", "The remaining notes are on the crystal's structure and ground state.", "In a crystal of molecules, the gap in r²SCAN+rVV10 was typically 35 to 45% narrower than by G₀W₀ in our tests."], "caution": "Some of these results are doubtful; see the notes after them.", "structure": {"cell": {"a": 6.872, "b": 8.193, "c": 8.595, "alpha": 116.29, "beta": 89.99, "gamma": 102.22}, "sites": [["C", "2i", 0.0006, 0.4173, 0.1119], ["C", "2i", 0.071, 0.6911, 0.0632], ["C", "2i", 0.0721, 0.6093, 0.174], ["C", "2i", 0.3046, 0.1921, 0.5656], ["C", "2i", 0.3208, 0.1217, 0.6841], ["C", "2i", 0.3659, 0.3832, 0.6175], ["C", "2i", 0.3968, 0.2422, 0.8583], ["C", "2i", 0.4106, 0.1754, 0.9847], ["C", "2i", 0.4468, 0.5086, 0.7894], ["C", "2i", 0.4614, 0.4379, 0.9121], ["C", "2i", 0.4862, 0.2944, 0.153], ["H", "2i", 0.2433, 0.0967, 0.4318], ["H", "2i", 0.2745, 0.9723, 0.6426], ["H", "2i", 0.3494, 0.4378, 0.5254], ["H", "2i", 0.3569, 0.0268, 0.9439], ["H", "2i", 0.4949, 0.2412, 0.2476], ["Br", "2i", 0.0055, 0.6915, 0.7372], ["F", "2i", 0.1395, 0.8758, 0.1278], ["F", "2i", 0.1439, 0.718, 0.3407]], "relaxed_in": "r²SCAN+rVV10", "starting_structure": "a measured one from the Crystallography Open Database"}, "values": {"filled_shells": {"C 2p": {"electrons_per_atom": 2.7, "centre_eV": -5.28, "lower_mark_eV": -10.0, "upper_mark_eV": -1.3}, "H 1s": {"electrons_per_atom": 0.7, "centre_eV": -6.09, "lower_mark_eV": -10.1, "upper_mark_eV": -3.4}, "Br 4p": {"electrons_per_atom": 4.9, "centre_eV": -3.37, "lower_mark_eV": -6.6, "upper_mark_eV": -1.7}, "F 2p": {"electrons_per_atom": 5.1, "centre_eV": -6.96, "lower_mark_eV": -9.8, "upper_mark_eV": -4.3}}, "shares_within_0.3_eV_of_the_valence_band_top_percent": {"C 2p": 98, "Br 4p": 1, "the rest": 1}, "shares_within_0.3_eV_of_the_conduction_band_bottom_percent": {"C 2p": 93, "Br 4p": 2, "F 2p": 1, "the rest": 5}, "shares_of_the_highest_filled_state_percent": {"C 2p": 98, "Br 4p": 1, "the rest": 1}, "shares_of_the_lowest_empty_state_percent": {"C 2p": 89, "Br 4p": 3, "F 2p": 1, "the rest": 6}}, "ground_state": {"method": "r²SCAN+rVV10", "program": "our DFT code", "energy_above_hull_meV_per_atom": 241, "magnetic_order": "none"}, "notes_on_the_results": {"notes": ["What a shell has below the lowest energy that is counted, as in the 2s bands of N, O and F, is left out, so its count can be short. That limit may run through a band here, so the marks and centres of C 2p and H 1s may depend on it."]}, "run_times": {"this_property": ["Our DFT code, r²SCAN+rVV10 single point with density of states (38 atoms, 4×4×4 k-mesh, 576-point k-mesh for the density of states): 2.0 min on 16 vCPUs (AMD EPYC)."]}}